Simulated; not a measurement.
{"series": "Loss of Ph from GePhZ3 as a radical, in the gas", "what_changes": "the ligand Z, which stays", "about": "These values are gathered from the members' own records, and the series may have further members that aren't given here. A pair of members is compared in the methods that have both. The methods disagree on it if two put it in opposite orders, each by more than any stated margin, and it's otherwise too close to tell if one is within that margin. Signs are counted likewise. A percentage is null where the mean size is within the margin. Agreement between methods doesn't show that they're right.", "quantities": [{"quantity": "the reaction's enthalpy at 298 K, in kJ/mol", "methods_and_checks": ["Single points, in Gaussian bases, on PBE0-D3(BJ) structures, with shared vibrational and spin–orbit terms. CCSD(T) is in a triple-zeta basis, with MP2's correction to quadruple zeta. A member may never have been made. The check that follows covers only the members that are marked as within it. On 36 measured main-group bond enthalpies (nearly all to H, halogens or alkyls, and none of them to Ga or In), ωB97M-V is off by a mean of 10 kJ/mol (3.1%), and passes the marks that were set beforehand."], "members": [{"member": "GeH3Ph (Z = H)", "ωB97M-V": 362.9, "PBE0-D3(BJ)": 353.6, "r²SCAN-D4": 335.1, "ωB97M(2)": 372.3, "CCSD(T)": 367.2}, {"member": "GePh4 (Z = Ph)", "ωB97M-V": 378.8, "PBE0-D3(BJ)": 363.3, "r²SCAN-D4": 340.1, "ωB97M(2)": 387.3}, {"member": "GePhCl3 (Z = Cl)", "ωB97M-V": 363.2, "PBE0-D3(BJ)": 351.3, "r²SCAN-D4": 330.8, "ωB97M(2)": 377.2, "CCSD(T)": 374.8}], "agreement": {"margin": 4.0, "all methods": {"on_each_member's_sign": {"agree": 3, "disagree": 0}, "on_each_pair's_order": {"agree": 2, "disagree": 1}}, "PBE0-D3(BJ) against ωB97M-V": {"on_each_member's_sign": {"agree": 3, "disagree": 0}, "on_each_pair's_order": {"agree": 2, "disagree": 0, "too_close_to_tell": 1}, "mean_difference": -12.2, "mean_absolute_difference_as_percent_of_the_mean_size": 3.3, "mean_absolute_difference_in_changes_between_members_as_percent_of_their_mean_size": 39.0}, "r²SCAN-D4 against ωB97M-V": {"on_each_member's_sign": {"agree": 3, "disagree": 0}, "on_each_pair's_order": {"agree": 2, "disagree": 0, "too_close_to_tell": 1}, "mean_difference": -33.0, "mean_absolute_difference_as_percent_of_the_mean_size": 9.0, "mean_absolute_difference_in_changes_between_members_as_percent_of_their_mean_size": 68.6}, "ωB97M(2) against ωB97M-V": {"on_each_member's_sign": {"agree": 3, "disagree": 0}, "on_each_pair's_order": {"agree": 2, "disagree": 0, "too_close_to_tell": 1}, "mean_difference": 10.6, "mean_absolute_difference_as_percent_of_the_mean_size": 2.9, "mean_absolute_difference_in_changes_between_members_as_percent_of_their_mean_size": 34.6}, "CCSD(T) against ωB97M-V": {"on_each_member's_sign": {"agree": 2, "disagree": 0}, "on_each_pair's_order": {"agree": 0, "disagree": 0, "too_close_to_tell": 1}, "mean_difference": 7.95, "mean_absolute_difference_as_percent_of_the_mean_size": 2.2, "mean_absolute_difference_in_changes_between_members_as_percent_of_their_mean_size": null}}}, {"quantity": "the length of the bond that breaks, in Å", "methods_and_checks": ["Relaxed in PBE0-D3(BJ), in the DFT code. On 33 measured gas-phase bond lengths, PBE0-D3(BJ) is off by a mean of 0.009 Å (0.5%), and passes the marks that were set beforehand."], "members": [{"member": "GeH3Ph (Z = H)", "PBE0-D3(BJ)": 1.939}, {"member": "GePh4 (Z = Ph)", "PBE0-D3(BJ)": 1.944}, {"member": "GePhCl3 (Z = Cl)", "PBE0-D3(BJ)": 1.915}]}]}